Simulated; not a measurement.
{"formula": "W4Cr", "space_group": "I4/m", "property": "electric field gradients and quadrupole couplings", "method": {"name": "r²SCAN", "program": "dft", "known_error": "In our tests on 74 crystals, 83 quadrupole couplings of various elements lay typically 10% from the measured ones, and within 25% four times in five, though small ones can be far off."}, "notes": ["The gradients are for atoms at rest. Vzz is the tensor's principal value of largest size. A coupling is the size of eQVzz/h, for the isotope's tabulated quadrupole moment Q (Stone, IAEA, INDC(NDS)-0833, 2021).", "Spin–orbit coupling is left out, which can move the gradients at and beside W. In our tests it moved some heavy elements' by next to nothing, and Bi's in Bi₂Se₃ by over half.", "We haven't compared a gradient at W with measurement, so the known error doesn't cover it.", "The remaining notes are on the crystal's structure and ground state.", "r²SCAN puts the magnetic metals Cr, Fe and Co too low in energy beside many of their compounds, so one that has been made can seem unstable, most of all where that element is among its competing phases."], "caution": "Some of these results are doubtful; see the notes after them.", "values": {"sites": {"W": {"Vzz_1e21_V_per_m2": 4.06, "asymmetry": 0.72}, "Cr": {"Vzz_1e21_V_per_m2": 0.71, "asymmetry": 0.0, "Vzz_axis": "along c", "isotope": "53Cr", "quadrupole_coupling_size_MHz": 2.56, "highest_NQR_line_MHz": 1.28}}}, "structure": {"cell": {"a": 6.957, "c": 3.118}, "sites": [["W", "8h", 0.2045, 0.4013, 0], ["Cr", "2a", 0, 0, 0]], "relaxed_in": "r²SCAN", "starting_structure": "a calculated one from the Alexandria database"}, "ground_state": {"method": "r²SCAN", "program": "dft", "energy_above_hull_meV_per_atom": 104, "magnetic_order": "none"}, "notes_on_the_results": {"notes": ["By Löwdin's projections, Cr's d orbitals hold 5.21 electrons, and dxy + dx²−y² − (dxz + dyz)/2 − dz² is +0.02, with z along the axis of Vzz. These counts move charge from anions to cations, so they compare only between sites with like neighbours, and to about 0.03 electron. A positive imbalance makes Vzz more positive, but uneven p orbitals, which aren't counted, often outweigh it.", "At W, a coarser mesh of k-points may change the gradient by up to a quarter, or by 0.04 × 10²¹ V/m² where it is small."]}, "run_times": {"this_property": ["r²SCAN single point with electric field gradients (5 atoms, 5,184 k-points): 18 s on 16 vCPUs (Intel Xeon).", "r²SCAN single point with electric field gradients (5 atoms, 2,560 k-points): 17 s on 4 vCPUs (AMD EPYC).", "r²SCAN single point (5 atoms, 1,296 k-points): 34 s on 4 vCPUs (Intel Xeon).", "Together these used 8.2 vCPU-minutes."]}}